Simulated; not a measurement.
{"formula": "CoRhIrPt", "space_group": "P4mm", "property": "altermagnetism and spin splitting", "method": {"name": "r²SCAN", "program": "dft", "known_error": "Its classing of a given order agreed with a second analysis for all 137 antiferromagnets in our tests, so it is as sure as the calculated order and structure."}, "notes": ["The values leave out spin–orbit coupling.", "The remaining notes are on the crystal's structure and ground state.", "r²SCAN puts the magnetic metals Cr, Fe and Co too low in energy beside many of their compounds, so one that has been made can seem unstable, most of all where that element is among its competing phases.", "r²SCAN can give a metal moments that are too large, or that the real one lacks, and can choose the wrong order."], "values": {"is_altermagnet": false, "largest_spin_moment_within_a_sphere_μB": 2.07}, "structure": {"cell": {"a": 2.693, "c": 7.506}, "sites": [["Co", "1a", 0, 0, 0], ["Rh", "1a", 0, 0, 0.4849], ["Ir", "1b", 0.5, 0.5, 0.235], ["Pt", "1b", 0.5, 0.5, 0.756]], "relaxed_in": "r²SCAN", "starting_structure": "a calculated one from the Alexandria database"}, "ground_state": {"method": "r²SCAN", "program": "dft", "energy_above_hull_meV_per_atom": 51, "magnetic_order": "antiferromagnetic"}, "notes_on_the_results": {"notes": ["In the calculated order, spins are parallel out to 6.02 Å, and opposed in all of the Co–Co pairs at 7.51 Å and in none at 7.62 Å. The real crystal's pattern can be another.", "It isn't an altermagnet, since a translation takes one spin's atoms to the other's, which makes the two spins' bands the same at every k-point. None of the orders that were searched is one."]}}